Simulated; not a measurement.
{"formula": "NbIr6Al5", "space_group": "Immm", "property": "plasma frequency and Fermi velocity", "method": {"name": "r²SCAN", "program": "The DFT code and BoltzTraP2 26.3.1", "known_error": "In our tests on 28 metals, its plasma frequencies missed the measured ones by 13% in the median and were mostly too high, most of all in the magnets Fe and FeSn, at 1.7 and 2.6 times the measured."}, "notes": ["BoltzTraP2 interpolated the bands from 560 irreducible k-points. The sums over the Fermi surface are at 300 K, without spin–orbit coupling. The plasma frequency is Drude's, unscreened. All electrons are taken to have one mean free path λ, which isn't calculated. Correlations that make electrons heavier are left out."], "structure": {"cell": {"a": 4.128, "b": 6.603, "c": 12.385}, "sites": [["Nb", "2a", 0, 0, 0], ["Ir", "4h", 0, 0.239, 0.5], ["Ir", "8l", 0, 0.2545, 0.1674], ["Al", "2d", 0.5, 0, 0.5], ["Al", "4i", 0, 0, 0.3317], ["Al", "4j", 0.5, 0, 0.1677]], "relaxed_in": "r²SCAN", "starting_structure": "a calculated one from the Alexandria database"}, "values": {"plasma_frequency_eV": 4.6, "rms_fermi_velocity_1e5_m_per_s": 7.02, "resistivity_times_mean_free_path_1e-16_ohm_m2": 16.8, "lowest_plasma_frequency_eV": 2.21, "highest_plasma_frequency_eV": 7.13, "resistivity_times_mean_free_path_along_best_axis_1e-16_ohm_m2": 7.13, "resistivity_times_mean_free_path_along_worst_axis_1e-16_ohm_m2": 68.4}, "ground_state": {"method": "r²SCAN", "program": "dft", "energy_above_hull_meV_per_atom": 93, "magnetic_order": "none"}, "notes_on_the_results": {"notes": ["The plasma frequency is 7.13 eV along b, 2.81 along a and 2.21 along c, with a root mean square of 4.60. On their own k-mesh, these sums have 0.23 states per eV and atom at the Fermi level.", "The resistivity times λ is 7.13 × 10⁻¹⁶ Ω m² along b, 42.6 along a and 68.4 along c, with a harmonic mean of 16.8."]}, "run_times": {"this_property": ["r²SCAN single point with band energies, 5 runs (12 atoms, 300 k-points): from 6 s (bands at 93 k-points) to 17 s (bands at 560 k-points) on 16 vCPUs, summing to 60 s.", "BoltzTraP2, band interpolation and Boltzmann transport, 3 runs (12 atoms, 6 bands): from 4 s (93 irreducible k-points) to 6 s (560 irreducible k-points) on 4 vCPUs (AMD EPYC), summing to 14 s.", "Together these used 17 vCPU-minutes."]}}